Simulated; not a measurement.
{"step": "SiClF2* → SiF2* + Cl*", "face": "C54-TiSi₂(131)", "about": "Part of a network of reactions for the thermal atomic layer deposition of TiSi2 on itself. The slab was cut from the crystal at rev-vdW-DF2's lattice (a = 4.805, b = 8.267, c = 8.541 Å), and is 7.5 Å thick, with its lowest 50% of atoms held and Si and Ti outermost. In rev-vdW-DF2 its surface energy is 10% above that of the lowest face that was tried, (111), at chemical potentials midway between those of the film's equilibria with its two neighbouring solids. In rev-vdW-DF2's tests of this slab with Cl, CO and an adatom, a finer k-mesh than the energies' moved an energy of adsorption by up to 0.01 eV (0.8%), a wider cell (where the site was the same) by 0.008 eV (0.5%), and more held layers by 0.01 eV (0.7%), where the percentages are of those energies' mean size. By rev-vdW-DF2's static energies this ending would take up more Si even at the film's Si-poor limit, so a lone fragment here binds to a face that would probably be partly covered. The film is taken to be this form of the crystal, though it may grow in another, or be amorphous.", "method": "Plane-wave PAW DFT in our DFT code. rev-vdW-DF2 made the structures and vibrations, from starts that learned potentials proposed, and r²SCAN+rVV10, optB88-vdW and RPBE are single points on those structures. optB88-vdW is close kin to rev-vdW-DF2, so their agreement shows little, and RPBE has no dispersion, so it binds large fragments too weakly. A star marks what is adsorbed. Each fragment is alone in its cell on a clean face, where a film that grows is crowded and rough. Energies are electronic, with no zero-point energy unless they say so. The slab is Ti24Si48, with its lowest 36 atoms held, in a cell of 1.11 nm² by 25 Å, with a dipole correction. Its k-mesh is 2×2 shifted for structures and 3×3 shifted for energies, which are extrapolated from a Gaussian smearing of 0.2 eV. Each energy had a search for lower electronic states. rev-vdW-DF2's also tested for a magnet, and the other methods have spin only where it found one. Wavenumbers are with the slab held still, so by the reduced mass the stretch of a bond to one of its atoms is too low, by up to about half where that atom is much the lighter. Reactants and products are each at their lowest found, and apart, from runs that aren't among those timed here. Atoms count as bonded within 1.22 times the sum of their covalent radii plus 0.1 Å, and hollows of different stacking aren't told apart.", "search": "The learned potential PET-MAD began 18 scans and 40 guesses with the bonds half made, and refined the lowest, which it also tried at 24 other places. Another learned potential climbed from 32 copies of the lowest tops. DFT tried 1 of the lowest paths, and a lower one may exist. Moves between sites and conformers are taken to be faster than the step. One calculator jumped between all these structures, which is the likely cause of any warning on its trajectory's energy.", "known_errors": ["Against 15 barriers of small molecules on Ru, Rh, Ir and NiAl, derived from measurements (three are those of functionals that match molecular beams, one of them RPBE), the mean absolute error was 0.41 eV (46% of the mean size) in rev-vdW-DF2, 0.50 (55%) in r²SCAN+rVV10, 0.35 (39%) in optB88-vdW and 0.16 (18%) in RPBE. On average rev-vdW-DF2 put the 7 from the gas 0.56 eV (77%) too low, the 5 splittings on the surface 0.29 eV (31%) too low and the 3 recombinations 0.28 eV (22%) too high. In rev-vdW-DF2, 29 differences between them of over 0.2 eV (0.87 on average) were 58% off, and 86% had the right sign. So rev-vdW-DF2 missed our pass mark (0.2 eV and 25%, with differences under 50% off and 85% right in sign). RPBE met it. Trends between faces are barely tested. No measured case had a halogen, a precursor or a large ligand, or was on Mo or a silicide.", "A random 162 steps were searched again on PET-MAD alone, about three times as hard and from another seed. In rev-vdW-DF2 its top was over 0.1 eV lower (about 14% of a typical barrier) in 24, and that much higher in 11. Only 10 of the lower ones were converged saddles that lead to the products, and those were at most 0.5 eV lower.", "As a test of the program alone, VASP made r²SCAN+rVV10 single points on the same structures for 1099 steps of smaller fragments without spin. Its barriers differed from our DFT code's by a mean 0.004 eV (0.6% of their mean size), and by at most 0.03."], "outcome": "The top is a saddle that was converged on DFT's forces, with a negative curvature along its mode. DFT relaxations from its two sides gave the structures before and after it. Those could stop at 0.05 eV/Å, so either may be a shelf and no true minimum.", "top_above_the_reactants_eV": {"rev-vdW-DF2": 0.0, "r²SCAN+rVV10": 0.01, "optB88-vdW": 0.0, "RPBE": 0.0, "range": "0.01 eV, of values near zero (0.01 eV without RPBE)"}, "reaction_energy_eV": {"rev-vdW-DF2": -0.53, "r²SCAN+rVV10": -0.5, "optB88-vdW": -0.57, "RPBE": -0.6, "range": "0.10 eV, 18% of their mean size (0.07 eV without RPBE)", "signs": "agree"}, "rates": {"about": "By transition-state theory, at kT/h over the highest in free energy of the top and the two sides, with no tunnelling, diffusion or count of equivalent paths. Where two fragments meet, a constant is per site, and is to be multiplied by both coverages. The adsorbate's atoms vibrate harmonically on a rigid slab, with imaginary modes and those under 50 cm⁻¹ raised to that, which understates the entropy of what is loosely bound.", "°C": [200, 300, 400], "forward": {"rev-vdW-DF2_zero_point_change_to_the_top_eV": 0.0, "rev-vdW-DF2_prefactor_over_the_top_at_300_°C_per_s": "1.6e+12", "log10_rate_constant_per_s": {"rev-vdW-DF2": [12.2, 12.2, 12.2], "r²SCAN+rVV10": [12.2, 12.2, 12.2], "optB88-vdW": [12.3, 12.3, 12.3], "RPBE": [12.2, 12.2, 12.2], "range": [0.1, 0.1, 0.1], "range_without_RPBE": [0.1, 0.1, 0.1]}}, "backward": {"rev-vdW-DF2_zero_point_change_to_the_top_eV": 0.0, "rev-vdW-DF2_prefactor_over_the_top_at_300_°C_per_s": "6.5e+11", "log10_rate_constant_per_s": {"rev-vdW-DF2": [6.1, 7.1, 7.8], "r²SCAN+rVV10": [6.3, 7.3, 7.9], "optB88-vdW": [5.7, 6.8, 7.5], "RPBE": [5.4, 6.5, 7.3], "range": [0.9, 0.8, 0.6], "range_without_RPBE": [0.6, 0.5, 0.4]}}}, "in_rev-vdW-DF2": {"apart": {"SiClF2*": "F to 1 Ti; Si to 3 Si and 2 Ti; Cl to 1 Ti", "Cl*": "Cl to 1 Ti", "SiF2*": "F to 1 Ti; Si to 3 Si and 2 Ti"}, "along_the_path": {"before": {"eV_against_the_top_on_the_structures_mesh": 0.0, "parting_Si2–Cl4_Å": 2.41, "bonded": "F to 1 Ti; Si to 3 Si and 2 Ti; Cl to 1 Ti"}, "top": {"eV_against_the_top_on_the_structures_mesh": 0.0, "parting_Si2–Cl4_Å": 2.53, "bonded": "F to 1 Ti; Si to 3 Si and 2 Ti; Cl to 1 Ti"}, "after": {"eV_against_the_top_on_the_structures_mesh": -0.1, "parting_Si2–Cl4_Å": 3.39, "bonded": "F to 1 Ti; Si to 3 Si and 2 Ti; Cl to 1 Ti"}}, "at_the_top": {"bonds_to_the_slab_Å": {"F1–Ti(s)": [2.11], "Si2–Si(s)": [2.45, 2.5, 2.54], "Si2–Ti(s)": [2.79, 2.92], "Cl4–Ti(s)": [2.36]}, "own_bonds_Å": {"F1–Si2": 1.78, "Si2–F3": 1.62, "Si2–Cl4": 2.53}, "bader_charge_e": -0.76, "bader_charges_e": {"F1": -0.83, "Si2": 1.53, "F3": -0.85, "Cl4": -0.61}, "work_function_eV": {"clean": 4.38, "with_it": 5.1}, "d_band_centre_of_the_bonded_atoms_when_clean_eV": 0.95, "largest_move_of_a_slab_atom_Å": 0.19, "wavenumbers_cm-1": "24i 71 126 144 174 188 228 241 302 389 493 799", "structure_Å": "F1 0.00 0.00 1.90; Si2 0.33 1.62 1.23; F3 -0.32 2.30 2.55; Cl4 2.57 1.93 2.38; Ti(s) -0.66 -0.68 0.02; Si(s) 1.49 0.46 -0.71; Si(s) -1.41 1.71 -0.55; Si(s) 0.35 3.67 -0.11; Ti(s) 2.89 2.45 0.10"}}, "run_times": ["a search for a fragment's poses with the learned potential PET-MAD (76 atoms): 427 s on 16 vCPUs (AMD EPYC).", "a search for a step's saddles with the learned potential PET-MAD (76 atoms): 697 s on 16 vCPUs (Intel Xeon).", "rev-vdW-DF2 search for a saddle and its ends in our DFT code, with the learned potential PET-MAD choosing the steps (76 atoms): 400 s on 16 vCPUs (Intel Xeon).", "rev-vdW-DF2 relaxation of a slab in our DFT code (72 atoms): 31 s on 16 vCPUs (AMD EPYC).", "rev-vdW-DF2 single point on a slab in our DFT code, with a search for lower electronic states, 3 runs (72 to 76 atoms): 14 to 344 s each on 16 vCPUs (AMD EPYC, Intel Xeon).", "r²SCAN+rVV10 single point on a slab in our DFT code, with a search for lower electronic states, 2 runs (72 to 76 atoms): 104 to 135 s each on 16 vCPUs (AMD EPYC).", "optB88-vdW single point on a slab in our DFT code, with a search for lower electronic states, 2 runs (72 to 76 atoms): 29 to 31 s each on 16 vCPUs (AMD EPYC).", "RPBE single point on a slab in our DFT code, with a search for lower electronic states, 2 runs (72 to 76 atoms): 34 to 40 s each on 16 vCPUs (AMD EPYC, Intel Xeon).", "searches for saddles and their ends with a learned potential, and not DFT (76 atoms): 6 s on one shared H100.", "rev-vdW-DF2 force constants of an adsorbate by finite differences in our DFT code (76 atoms): 327 s on 16 vCPUs (AMD EPYC)."]}